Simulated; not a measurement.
{"formula": "Sc2Mg2Ag2AuIn", "space_group": "P-4m2", "property": "plasma frequency and Fermi velocity", "method": {"name": "r²SCAN", "program": "The DFT code and BoltzTraP2 26.3.1", "known_error": "In our tests on 28 metals, its plasma frequencies missed the measured ones by 13% in the median and were mostly too high, most of all in the magnets Fe and FeSn, at 1.7 and 2.6 times the measured."}, "notes": ["BoltzTraP2 interpolated the bands from 320 irreducible k-points. The sums over the Fermi surface are at 300 K, without spin–orbit coupling. The plasma frequency is Drude's, unscreened. All electrons are taken to have one mean free path λ, which isn't calculated. Correlations that make electrons heavier are left out."], "values": {"plasma_frequency_eV": 4.52, "rms_fermi_velocity_1e5_m_per_s": 5.66, "resistivity_times_mean_free_path_1e-16_ohm_m2": 14.8, "lowest_plasma_frequency_eV": 4.22, "highest_plasma_frequency_eV": 4.66, "resistivity_times_mean_free_path_along_best_axis_1e-16_ohm_m2": 13.9, "resistivity_times_mean_free_path_along_worst_axis_1e-16_ohm_m2": 16.9}, "structure": {"cell": {"a": 4.77, "c": 6.831}, "sites": [["Sc", "2g", 0, 0.5, 0.2358], ["Mg", "2g", 0, 0.5, 0.7606], ["Ag", "1a", 0, 0, 0], ["Ag", "1c", 0.5, 0.5, 0.5], ["Au", "1b", 0.5, 0.5, 0], ["In", "1d", 0, 0, 0.5]], "relaxed_in": "r²SCAN", "starting_structure": "a calculated one from the Open Quantum Materials Database"}, "ground_state": {"method": "r²SCAN", "program": "dft", "energy_above_hull_meV_per_atom": 23, "magnetic_order": "none"}, "notes_on_the_results": {"notes": ["The plasma frequency is 4.66 eV in the ab plane and 4.22 along c, with a root mean square of 4.52. On their own k-mesh, these sums have 0.47 states per eV and atom at the Fermi level.", "The resistivity times λ is 13.9 × 10⁻¹⁶ Ω m² in the ab plane and 16.9 along c, with a harmonic mean of 14.8."]}, "run_times": {"this_property": ["r²SCAN single point with band energies, 2 runs (8 atoms, 256 k-points): 22 s (bands at 60 k-points) and 32 s (bands at 144 k-points) on 4 vCPUs (AMD EPYC).", "r²SCAN single point with band energies, 3 runs (8 atoms, 256 k-points, bands at 320 k-points): 13 to 21 s each on 16 vCPUs (AMD EPYC), summing to 54 s.", "BoltzTraP2, band interpolation and Boltzmann transport, 3 runs (8 atoms, 6 bands): from 9 s (60 irreducible k-points) to 10 s (320 irreducible k-points) on 4 vCPUs (AMD EPYC), summing to 28 s.", "Together these used 20 vCPU-minutes."]}}